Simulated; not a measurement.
{"formula": "LaMgPd", "space_group": "P-62m", "property": "shifts of the vibrations at Γ with pressure", "method": {"name": "harmonic modes at Γ, from force constants by perturbation theory in r²SCAN, in cells with 2% less and more volume, with the shape and atoms relaxed", "program": "The DFT code, with our own scripts for the modes and their slopes", "known_error": "In our only test on a metal, Sb, the slope was nearly twice the measured one, while in 14 insulators without moments, half of 62 measured slopes, all under 10 cm⁻¹ per GPa, were met within 0.4."}, "notes": ["A Grüneisen parameter is −d ln ν/d ln V, and a slope is that times the frequency over the bulk modulus, both at zero pressure and 0 K.", "In our tests, two codes' Grüneisen parameters differed by up to 0.15 for lines above 170 cm⁻¹, and mostly by up to 0.4 for those from 90 to 150, and none under 90 was compared. For a line near 90 cm⁻¹ that pressure softens fast, they were −5.9 and −4.4.", "In our tests on 20 non-magnetic metals in r²SCAN, 1.5 times the k-points along each axis changed the highest line's Grüneisen parameter by 3% or less in 18, and by 10 and 14% in the other two.", "The k-points can move a metal's low modes far: in our tests a denser mesh raised one by half in one metal, and made a large imaginary one real in another."], "caution": "Some of these results are doubtful; see the notes after them.", "structure": {"cell": {"a": 7.764, "c": 4.145}, "sites": [["La", "3f", 0.4181, 0, 0], ["Mg", "3g", 0.7673, 0, 0.5], ["Pd", "1a", 0, 0, 0], ["Pd", "2d", "1/3", "2/3", 0.5]], "relaxed_in": "r²SCAN", "starting_structure": "a calculated one from the Materials Project"}, "values": {"highest_mode_slope_cm-1_per_GPa": 5.8, "highest_mode_gruneisen_parameter": 1.37, "least_gruneisen_parameter_of_modes_from_50_cm-1": 1.1, "modes": [{"frequency_cm-1": 68, "symmetry": "E′", "allowed_in": "Raman and infrared", "gruneisen_parameter": 1.1, "slope_cm-1_per_GPa": 1.2, "kinetic_energy_and_motion": "Pd 60%, La 36%"}, {"frequency_cm-1": 78, "symmetry": "E′", "allowed_in": "Raman and infrared", "gruneisen_parameter": 1.9, "slope_cm-1_per_GPa": 2.4, "kinetic_energy_and_motion": "Pd 54%, La 42%"}, {"frequency_cm-1": 81, "symmetry": "E″", "allowed_in": "Raman", "gruneisen_parameter": 1.5, "slope_cm-1_per_GPa": 2.0, "kinetic_energy_and_motion": "La 100%"}, {"frequency_cm-1": 82, "symmetry": "E′", "allowed_in": "Raman and infrared", "gruneisen_parameter": 2.7, "slope_cm-1_per_GPa": 3.5, "kinetic_energy_and_motion": "Pd 79%, La 18%"}, {"frequency_cm-1": 83, "symmetry": "A1″", "allowed_in": "neither Raman nor infrared", "gruneisen_parameter": 2.1, "slope_cm-1_per_GPa": 2.7, "kinetic_energy_and_motion": "Pd 100%"}, {"frequency_cm-1": 87, "symmetry": "E′", "allowed_in": "Raman and infrared", "gruneisen_parameter": 3.1, "slope_cm-1_per_GPa": 4.3, "kinetic_energy_and_motion": "Pd 62%, La 38%"}, {"frequency_cm-1": 88, "symmetry": "A1′", "allowed_in": "Raman", "gruneisen_parameter": 1.3, "slope_cm-1_per_GPa": 1.8, "kinetic_energy_and_motion": "La 97%"}, {"frequency_cm-1": 92, "symmetry": "A2″", "allowed_in": "infrared", "gruneisen_parameter": 1.8, "slope_cm-1_per_GPa": 2.7, "kinetic_energy_and_motion": "Pd 92%"}, {"frequency_cm-1": 104, "symmetry": "A2′", "allowed_in": "neither Raman nor infrared", "gruneisen_parameter": 1.4, "slope_cm-1_per_GPa": 2.3, "kinetic_energy_and_motion": "La 88%"}, {"frequency_cm-1": 110, "symmetry": "A2″", "allowed_in": "infrared", "gruneisen_parameter": 1.7, "slope_cm-1_per_GPa": 3.0, "kinetic_energy_and_motion": "Pd 60%, La 40%"}, {"frequency_cm-1": 188, "symmetry": "A2′", "allowed_in": "neither Raman nor infrared", "gruneisen_parameter": 1.5, "slope_cm-1_per_GPa": 4.5, "kinetic_energy_and_motion": "Mg 88%"}, {"frequency_cm-1": 195, "symmetry": "E′", "allowed_in": "Raman and infrared", "gruneisen_parameter": 1.53, "slope_cm-1_per_GPa": 4.8, "kinetic_energy_and_motion": "Mg 83%"}, {"frequency_cm-1": 218, "symmetry": "E′", "allowed_in": "Raman and infrared", "gruneisen_parameter": 1.39, "slope_cm-1_per_GPa": 4.8, "kinetic_energy_and_motion": "Mg 97%"}, {"frequency_cm-1": 220, "symmetry": "E″", "allowed_in": "Raman", "gruneisen_parameter": 1.25, "slope_cm-1_per_GPa": 4.4, "kinetic_energy_and_motion": "Mg 100%"}, {"frequency_cm-1": 230, "symmetry": "A2″", "allowed_in": "infrared", "gruneisen_parameter": 1.43, "slope_cm-1_per_GPa": 5.3, "kinetic_energy_and_motion": "Mg 86%"}, {"frequency_cm-1": 265, "symmetry": "A1′", "allowed_in": "Raman", "gruneisen_parameter": 1.37, "slope_cm-1_per_GPa": 5.8, "kinetic_energy_and_motion": "Mg 97%"}], "bulk_modulus_GPa": 62, "percent_change_of_axes_for_1_percent_of_volume": {"a": 0.39, "c": 0.22}}, "ground_state": {"method": "r²SCAN", "program": "dft", "energy_above_hull_meV_per_atom": 0, "magnetic_order": "none"}, "notes_on_the_results": {"notes": ["If it's really a metal, free electrons largely hide the infrared lines.", "A separate calculation of its harmonic spectrum, by frozen waves, found no imaginary mode at its own wavevectors.", "The remaining notes are on the crystal's structure and ground state.", "An estimate puts this formula's other structure higher. It rests on a stored DFT result in the DFT code's r²SCAN+rVV10, shifted by a fit to the scale of the DFT code's r²SCAN. Only the shift depends on a structure that a learned potential relaxed."]}, "run_times": {"this_property": ["r²SCAN relaxation in a fixed cell, 5 runs (9 atoms, 588 k-points): from 12 s (1 step) to 23 s (3 steps) on 16 vCPUs, summing to 84 s.", "r²SCAN DFPT Γ-point phonons with their ground state, 3 runs (9 atoms, 588 k-points): 13 to 23 min each on 16 vCPUs, summing to 55 min.", "Together these used 15 vCPU-hours."]}}